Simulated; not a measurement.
{"formula": "Y2Fe14B", "space_group": "P4_2/mnm", "property": "relaxed structure and ground state", "method": {"name": "RPBE", "program": "dft", "in_general": "The crystal is relaxed with density functional theory in a plane-wave PAW code, using RPBE, a GGA functional, with spin. DFT starts from a learned potential's guess (PET-MAD or PET-OMat) where that lies near the starting structure, and from the starting structure too where the guess goes far. A few collinear magnetic orders are tried wherever a moment survives, and the relaxation keeps the starting symmetry unless such an order lowers it. All this is at 0 K, for perfectly ordered crystals, without zero-point energy, spin–orbit coupling, a Hubbard U or long-range dispersion forces."}, "values": {"volume_Å3_per_atom": 13.76, "density_g_per_cm3": 6.89, "formation_energy_eV_per_atom": -0.119, "band_gap_eV": 0.0, "magnetic_order": "ferromagnetic", "net_spin_moment_μB_per_formula_unit": 31.56, "largest_atomic_spin_moment_μB": 2.79}, "structure": {"cell": {"a": 8.813, "c": 12.045}, "sites": [["Y", "4f", 0.1436, 0.1436, 0], ["Y", "4g", 0.2661, 0.7339, 0], ["Fe", "4c", 0, 0.5, 0], ["Fe", "4e", 0, 0, 0.3849], ["Fe", "8j", 0.1834, 0.1834, 0.254], ["Fe", "8j", 0.4027, 0.4027, 0.2988], ["Fe", "16k", 0.0362, 0.6407, 0.175], ["Fe", "16k", 0.0658, 0.7253, 0.3734], ["B", "4f", 0.375, 0.375, 0]], "relaxed_in": "RPBE", "starting_structure": "a measured one from the Crystallography Open Database", "before_relaxation": {"space_group": "P4_2/mnm", "cell": {"a": 8.758, "c": 12.005}, "sites": [["Y", "4f", 0.143, 0.143, 0], ["Y", "4g", 0.27, 0.73, 0], ["Fe", "4c", 0, 0.5, 0], ["Fe", "4e", 0, 0, 0.385], ["Fe", "8j", 0.182, 0.182, 0.254], ["Fe", "8j", 0.402, 0.402, 0.295], ["Fe", "16k", 0.037, 0.64, 0.176], ["Fe", "16k", 0.067, 0.724, 0.372], ["B", "4f", 0.377, 0.377, 0]]}}, "measured": ["Measured at an unlisted temperature: a = 8.758 Å and c = 12.005 Å (Journal of the Less Common Metals, 1987; COD 1008997). The relaxed volume is 1.6% larger. In the measured cell, the relaxed fractional coordinates put every atom within 0.05 Å of its measured place."], "notes_on_the_results": {"notes": ["Relaxed Y₂Fe₁₄B: space group P4_2/mnm, 68 atoms in the primitive cell, 13.76 Å³ per atom, 6.89 g/cm³", "Neighbours: Y1 has 1 B at 2.88 Å, 16 Fe at 3.07 to 3.39 Å and 3 Y (1 at 3.58 and 2 at 3.77 Å). Y2 has 16 Fe at 3.03 to 3.23 Å, 2 B at 3.31 Å and 2 Y at 3.77 Å. Fe1 has 8 Fe (4 at 2.47 and 4 at 2.57 Å) and 4 Y (2 at 3.12 and 2 at 3.39 Å). Fe2 has 2 B at 2.09 Å (97° apart), 9 Fe at 2.49 to 2.78 Å and 2 Y at 3.23 Å. Fe3 has 12 Fe at 2.64 to 2.79 Å and 2 Y at 3.03 and 3.10 Å. Fe4 has 9 Fe at 2.39 to 2.79 Å and 3 Y (1 at 3.21 and 2 at 3.25 Å). Fe5 has 10 Fe at 2.39 to 2.66 Å and 2 Y at 3.04 and 3.25 Å [icosahedron]. Fe6 has 1 B at 2.08 Å, 10 Fe at 2.47 to 3.05 Å and 2 Y at 3.07 Å. B has 6 Fe (4 at 2.08 and 2 at 2.09 Å) and 3 Y (1 at 2.88 and 2 at 3.31 Å).", "Formation energy: −0.119 eV per atom, from hcp Y (space group P6_3/mmc), ferromagnetic bcc Fe (space group Im-3m) and α-rhombohedral B (space group R-3m).", "Magnetism: ferromagnetic, with a net moment of 31.56 μB per formula unit (μ₀M = 1.572 T). The moments within atomic spheres, whose radii are about 0.4 of each atom's shortest bond and so grow with it, are Y1 −0.25, Y2 −0.27, Fe1 2.46, Fe2 2.09, Fe3 2.79, Fe4 2.34, Fe5 2.41, Fe6 2.24, B −0.17 μB. The opposed moments on Y are too small to count in the order's name, and over 0.5 μB they would make it ferrimagnetic.", "This is the lowest state found from 32 collinear starts. On the structure relaxed from parallel spins, rougher runs with fewer k-points give the states these energies in meV per Fe, by the share of pairs that are opposed: parallel, 0; none of Fe4–Fe5 at 2.39 Å, half of Fe1–Fe5 at 2.47 Å, none of Fe5–Fe6 at 2.52 Å and all of Fe1–Fe1 at 6.02 Å, +44; none of Fe4–Fe5 at 2.39 Å, half of Fe1–Fe5 at 2.47 Å, none of Fe5–Fe6 at 2.52 Å and none of Fe1–Fe1 at 6.02 Å, +45; all of Fe4–Fe5 at 2.39 Å, half of Fe1–Fe5 at 2.47 Å, all of Fe5–Fe6 at 2.52 Å and all of Fe1–Fe1 at 6.02 Å, +128. With each relaxed and with the full k-points, the best other state lies 41 meV per Fe higher. The list leaves out further states, from +115 up.", "Band gap (RPBE): none, so it is a metal. The density of states at the Fermi level, averaged over about 0.1 eV, is 0.49 per eV per atom. Its spin polarisation is 15%, in favour of the minority spin."]}, "run_times": {"this_calculation": ["The learned potential PET-OMat, first guess at the structure, which DFT may not use (68 atoms): 11 s on 4 vCPUs (AMD EPYC).", "RPBE single point, 22 runs: from 15 s (68 atoms, 36 k-points, light settings) to 4.9 min (136 atoms, 18 k-points, spin-polarised, light settings) on 16 vCPUs, summing to 31 min.", "RPBE relaxation, 3 runs (68 atoms, spin-polarised): from 3.0 min (75 k-points, 7 steps) to 9.4 min (75 k-points, 5 steps) on 16 vCPUs, summing to 16 min.", "RPBE single point, with its SCF unconverged, 10 runs (68 atoms, 36 k-points, spin-polarised, light settings): 6.5 to 21 min each on 16 vCPUs, summing to 2.1 h.", "RPBE single point, 12 runs (68 atoms, 36 k-points, spin-polarised, light settings): 9.5 to 40 min each on 32 vCPUs (AMD EPYC), summing to 4.1 h.", "RPBE single point, 2 runs (68 atoms, 36 k-points, spin-polarised, light settings): 4.3 to 7.0 min each on 16 vCPUs.", "RPBE single point with band energies (68 atoms, 96 k-points, bands at 45 k-points, spin-polarised): 4.1 min on 16 vCPUs (AMD EPYC).", "Together these used 182 vCPU-hours."]}}